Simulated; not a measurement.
{"formula": "Cs2BaPuO6", "space_group": "Fm-3m", "property": "refractive index and optical absorption", "method": {"name": "r²SCAN with spin–orbit coupling, by independent particles, with the shift that would give HSE06's gap without the coupling, and without excitons, local fields or phonons", "program": "dft", "known_error": "In our tests it missed 15 measured gaps of compounds of Tl, Pb or Bi by 0.4 eV on average, mostly too low, and eight refractive indices were 4% too high."}, "notes": ["Each transition is smeared by 0.1 eV, which limits how well an onset is placed.", "The remaining notes are on the crystal's structure and ground state.", "The ground state's two gaps alone don't show whether spin–orbit coupling has inverted the bands.", "Where empty 5f levels set the gap, that in r²SCAN can be far narrower than a hybrid functional's, and we haven't tested it against measurement.", "With spin–orbit coupling a gap in r²SCAN is usually too narrow, unless the bands are inverted, so it needn't be nearer the real one than the gap without."], "caution": "Some of these results are doubtful; see the notes after them.", "values": {"refractive_index_at_long_wavelengths": 2.0, "electronic_permittivity": 4.02, "refractive_index_at_589_nm": 2.12, "abbe_number": null, "onset_of_direct_absorption_at_1_per_μm_eV": 2.6, "onset_above_band_gap_eV": 0.55, "onset_of_direct_absorption_at_10_per_μm_eV": 2.78, "direct_absorption_at_589_nm_per_μm": 0.065, "efficiency_of_an_ideal_solar_cell_0.5_μm_thick_by_direct_absorption_percent": 10.7}, "structure": {"cell": {"a": 9.238}, "sites": [["Cs", "8c", 0.25, 0.25, 0.25], ["Ba", "4a", 0, 0, 0], ["Pu", "4b", 0.5, 0.5, 0.5], ["O", "24e", 0.2871, 0, 0]], "relaxed_in": "r²SCAN", "starting_structure": "a calculated one from the Alexandria database"}, "ground_state": {"method": "r²SCAN", "program": "dft", "energy_above_hull_meV_per_atom": 55, "magnetic_order": "none"}, "notes_on_the_results": {"notes": ["Every transition is moved up by 1.83 eV, which without the coupling would make the least direct gap 2.41 eV, as in HSE06. The coupling narrows r²SCAN's least direct gap by 0.35 eV, to 0.23 eV, which the shift makes 2.06 eV. It narrows r²SCAN's band gap by 0.37 eV, and the same change turns the 2.41 eV in HSE06 into 2.04 eV.", "Direct absorption that is under 1 per μm, but can still matter in a thick piece, begins at the least direct gap of 2.06 eV. The absorption at 589 nm is rough: near that height above the edge, a sum on this k-mesh without the coupling is up to 50% off the converged absorption. The absorption that is given below without the coupling is the converged one.", "Up to 9 eV, the mean ε₂, smoothed by 0.1 eV, has 5 peaks, of which the lowest in energy and the most prominent are 1.1 at 2.8 eV, 6.9 at 4.2 eV, 5.1 at 7.3 eV and 4.6 at 8.5 eV.", "Light of 589 nm lies above the direct gap, so the index there is the real part of a complex one, which we haven't tested and which can change fast with the wavelength. The index rises by 0.1392 from 656 to 486 nm, for an Abbe number of 8.0, which doesn't count, since the crystal absorbs at or near those wavelengths.", "Sunlight (AM1.5G) offers 13.6 mA/cm² above the band gap of 2.04 eV, of which a film 500 nm thick on a mirror, with no reflection at its front, absorbs 6.7. With only the radiative loss of a perfect absorber with that gap, a film's efficiency would be 10.7%. That is as uncertain as the absorption near the edge.", "Without the coupling, by the same functional and shift, absorption would reach 1 per μm at 3.59 eV, which is 1.18 eV above its band gap of 2.41 eV; the index at 589 nm would be 2.10; a film's efficiency would be 3.6%.", "The shift exceeds the unshifted direct gap with the coupling, so the strength of the absorption near the edge is uncertain. r²SCAN misplaces the f levels of Pu, so the transitions from or to them are unreliable.", "HSE06's own gap with the coupling is 1.90 eV, where this spectrum takes 2.04."]}, "run_times": {"this_property": ["HSE06 single point (10 atoms, 4×4×4 k-mesh): 17 s on 16 vCPUs (Intel Xeon).", "r²SCAN+SOC single point with band energies (10 atoms, 4×4×4 k-mesh, with a search for the band edges over many further k-points): 33 s on 16 vCPUs (Intel Xeon).", "r²SCAN+SOC ground state and band symmetries (10 atoms, 4×4×4 k-mesh): 41 s on 16 vCPUs (Intel Xeon).", "r²SCAN+SOC single point with independent-particle optics (10 atoms, 5×5×5 k-mesh, 25×25×25 k-mesh for the optics, 112 empty bands): 33 min on 16 vCPUs (Intel Xeon).", "r²SCAN single point with independent-particle optics (10 atoms, 5×5×5 k-mesh, 25×25×25 k-mesh for the optics, 56 empty bands): 2.1 min on 16 vCPUs (Intel Xeon).", "r²SCAN single point with independent-particle optics (10 atoms, 6×6×6 k-mesh, 56 empty bands, k·p interpolation between the k-points): 3.6 min on 4 vCPUs (Intel Xeon).", "Together these used 10 vCPU-hours."]}}